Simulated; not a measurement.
{"formula": "GdOsB2", "space_group": "Pnma", "property": "magnetic ground state among collinear orders", "method": {"name": "r²SCAN", "program": "dft", "known_error": "On compounds whose moments are Gd's in our tests, it told rightly whether a magnet has a net moment or is an antiferromagnet in 74 of 88, and gave a net moment to 14 of the 68 antiferromagnets."}, "notes": ["The moments are spins alone, and a site's is that within a sphere whose radius is about 0.4 of its atom's shortest bond.", "The values with spin–orbit coupling rest on a further run, with no atom moved and the spins started along c. All the others leave it out.", "r²SCAN can choose the wrong magnetic order in a metal."], "caution": "Some of these results are doubtful; see the notes after them.", "structure": {"cell": {"a": 5.91, "b": 5.335, "c": 6.409}, "sites": [["Gd", "4c", 0.009, 0.25, 0.163], ["Os", "4c", 0.1786, 0.25, 0.6827], ["B", "8d", 0.1337, 0.583, 0.4591]], "relaxed_in": "r²SCAN", "starting_structure": "a calculated one from the Materials Project"}, "values": {"magnetic_order": "ferromagnetic", "kind_of_order_is_decided_in_this_method": true, "net_moment_μB_per_formula_unit": 6.89, "magnetisation_T": 1.59, "site_moments_μB": {"Gd": 6.97, "Os": -0.12, "B": -0.03}, "spin_polarisation_at_fermi_level_percent": -4, "with_spin_orbit": {"sizes_of_spin_moments_μB": {"Gd": 6.94}, "net_spin_moment_μB_per_formula_unit": 6.86}, "without_it_on_the_same_k_points": {"sizes_of_spin_moments_μB": {"Gd": 6.97}, "net_spin_moment_μB_per_formula_unit": 6.87}, "list_of_orders": [{"order": "parallel spins", "energy_meV_per_magnetic_atom": 0}, {"order": "spins opposed in none of the Gd–Gd pairs at 3.16 Å, half at 3.39 Å and none at 6.06 Å", "energy_meV_per_magnetic_atom": 11.2}, {"order": "spins opposed in none of the Gd–Gd pairs at 3.16 Å, half at 3.39 Å and all at 6.06 Å", "energy_meV_per_magnetic_atom": 14.1}, {"order": "spins opposed in half of the Gd–Gd pairs at 3.16 Å, none at 3.39 Å and half at 6.06 Å", "energy_meV_per_magnetic_atom": 14.9}, {"order": "spins opposed in all of the Gd–Gd pairs at 3.16 Å, half at 3.39 Å and none at 6.06 Å", "energy_meV_per_magnetic_atom": 14.9}]}, "ground_state": {"method": "r²SCAN", "program": "dft", "energy_above_hull_meV_per_atom": 0}, "notes_on_the_results": {"notes": ["By their coarse meshes of k-points, the list's energies can be several meV off.", "The polarisation is averaged over about 0.1 eV, and is negative since it favours the minority spin.", "This is the lowest state found from 13 collinear starts. The list's distances and energies, per Gd, are from rougher runs with fewer k-points, on the structure relaxed from parallel spins. With the full k-points, and relaxed only where that promised a gain, the best other state of short period lies 14.1 meV per Gd higher. An order that turns over less often, as with two layers up and two down, lies closer to parallel spins, at +11.2 meV per Gd with the full k-points, but isn't counted as the best other state. The list leaves out further states, from +16.4 up."]}}